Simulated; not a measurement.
{"formula": "CdInSbS", "space_group": "R3m", "property": "Seebeck coefficient against doping and temperature", "of": {"carriers": "holes"}, "method": {"name": "Boltzmann equation at a constant relaxation time, on HSE06's bands with spin–orbit coupling, as our own script fitted them to its levels and r²SCAN's", "program": "The DFT code and BoltzTraP2 26.3.1", "known_error": "In our tests on five undoped semimetals at 300 K, it had the wrong sign in two, and missed the measured coefficients by 8 to 79 μV/K, while it gave another, Fe₂VAl, a false gap of about 1 eV. In later tests with the DFT code on ScAs and WSi₂, whose bands overlap by over 1 eV, it had the right signs, and missed their small coefficients by up to 7 μV/K. In our tests on 16 doped crystals with gaps under 1 eV in r²SCAN, it missed 66 measured coefficients by 20 μV/K in the median, and nine in ten by under 70."}, "notes": ["BoltzTraP2 interpolated the bands from 149 k-points that symmetry leaves distinct, and misses further points near the edges by about 1 meV.", "Each mass is that of one parabolic band with as many holes and the same conductivity or Seebeck coefficient. Those are of the holes alone, and count the undoped crystal's own among them.", "While one sign of carrier conducts, the coefficient depends on how the relaxation time changes with energy, and not on its length. The second set of values has scattering in proportion to the density of states, which in doped crystals missed measurements by more, nearly always falling short, and sometimes had the wrong sign.", "The highest power factor is sought among the dopings of 10¹⁷ to 10²¹ per cm³ that give the coefficient the carriers' own sign, and leave the Fermi level within 0.5 eV of the gap.", "Doping only moves the Fermi level in the static crystal's bands, which is crude at 10²¹ per cm³. Phonon drag and polarons are left out, and whether the crystal can be so doped or so heated isn't calculated."], "caution": "Some of these results are doubtful; see the notes after them.", "values": {"net_doping_per_cm3": [1e+18, 1e+19, 1e+20, 1e+21], "seebeck_coefficient_microvolt_per_K": {"300 K": [143, 161, 49, null], "600 K": [35, 168, 96, null], "900 K": [8, 88, 132, null]}, "seebeck_coefficient_with_scattering_by_density_of_states_microvolt_per_K": {"300 K": [-86, 71, 15, null], "600 K": [-79, -37, 31, null], "900 K": [-70, -64, 25, null]}, "seebeck_coefficient_by_axis_microvolt_per_K": {"a": {"300 K": [176, 163, 50, null], "600 K": [90, 190, 97, null], "900 K": [69, 138, 135, null]}, "c": {"300 K": [-179, 90, 21, null], "600 K": [-214, -189, 53, null], "900 K": [-210, -225, -25, null]}}, "conductivity_over_relaxation_time_1e18_per_ohm_m_s": {"300 K": [0.31, 1.5, 9.8, null], "600 K": [1.1, 1.6, 8.7, null], "900 K": [2.1, 2.3, 7.8, null]}, "conductivity_over_relaxation_time_by_axis_1e18_per_ohm_m_s": {"a": {"300 K": [0.43, 2.2, 14, null], "600 K": [1.3, 2.2, 13, null], "900 K": [2.5, 2.9, 12, null]}, "c": {"300 K": [0.087, 0.1, 0.31, null], "600 K": [0.57, 0.28, 0.3, null], "900 K": [1.4, 0.94, 0.37, null]}}, "undoped_seebeck_coefficient_microvolt_per_K": {"300 K": 7, "600 K": 9, "900 K": -2}, "undoped_seebeck_coefficient_with_scattering_by_density_of_states_microvolt_per_K": {"300 K": -115, "600 K": -79, "900 K": -70}, "undoped_seebeck_coefficient_by_axis_microvolt_per_K": {"a": {"300 K": 49, "600 K": 65, "900 K": 59}, "c": {"300 K": -205, "600 K": -210, "900 K": -208}}, "undoped_conductivity_over_relaxation_time_1e18_per_ohm_m_s": {"300 K": 0.28, "600 K": 1.1, "900 K": 2.1}, "undoped_conductivity_over_relaxation_time_by_axis_1e18_per_ohm_m_s": {"a": {"300 K": 0.35, "600 K": 1.3, "900 K": 2.5}, "c": {"300 K": 0.14, "600 K": 0.64, "900 K": 1.5}}, "undoped_carriers_of_each_sign_per_cm3": {"300 K": 6.2e+17, "600 K": 3.3e+18, "900 K": 8.4e+18}, "fermi_level_below_the_valence_band_top_eV": {"300 K": [-0.03, 0.04, 0.18, null], "600 K": [-0.07, -0.01, 0.16, null], "900 K": [-0.1, -0.06, 0.13, null]}, "conductivity_mass_in_electron_masses": {"300 K": [0.17, 0.19, 0.29, null], "600 K": [0.23, 0.24, 0.32, null], "900 K": [0.29, 0.3, 0.37, null]}, "seebeck_mass_in_electron_masses": {"300 K": [0.31, 0.33, 0.36, null], "600 K": [0.35, 0.35, 0.37, null], "900 K": [0.38, 0.38, 0.4, null]}, "highest_power_factor_over_relaxation_time_1e10_W_per_m_K2_s": {"300 K": 4.2, "600 K": 9.2, "900 K": 14}, "doping_at_that_power_factor_per_cm3": {"300 K": 2e+19, "600 K": 5e+19, "900 K": 1e+20}, "seebeck_coefficient_at_that_power_factor_microvolt_per_K": {"300 K": 126, "600 K": 136, "900 K": 127}, "gap_of_these_bands_eV": 0.04}, "structure": {"cell": {"a": 4.421, "c": 21.256}, "sites": [["Cd", "3a", 0, 0, 0], ["In", "3a", 0, 0, 0.4879], ["Sb", "3a", 0, 0, 0.869], ["S", "3a", 0, 0, 0.3689]], "relaxed_in": "r²SCAN+rVV10", "starting_structure": "a guess, made by putting other elements into a structure that a learned potential had relaxed, and scaling its cell"}, "ground_state": {"method": "r²SCAN+rVV10", "program": "dft", "energy_above_hull_meV_per_atom": 70, "magnetic_order": "none"}, "notes_on_the_results": {"notes": ["The bands are r²SCAN's, corrected by a fit to HSE06's own levels at 75 k-points. Near the edges the fit misses a point that is left out of it by about 14 meV, on average.", "The bands have a gap of 0.04 eV, against a gap of 0.01 eV in r²SCAN with spin–orbit coupling. A narrow gap or an overlap can change much with the method, and these results with it.", "Within 0.3 eV of their top, the valence bands have maxima at a point near k = (0, 0, 0.22) (2 valleys, in one spin–orbit branch) and at Γ (one valley, in one spin–orbit branch). Here k is in the reciprocal axes of the conventional cell. Valleys with a barrier of under 15 meV between them count as one. Where the coupling parts the spins, a valley that is named for a point may lie beside it.", "If the real crystal has a gap, even HSE06 may leave it too narrow or closed, since the structure was relaxed without one, which can move the bonds that set it.", "The undoped crystal's own electrons and holes change the coefficient by 10 μV/K or more up to 10¹⁸ per cm³ at 300 K, up to 10¹⁹ at 600 K and up to 10¹⁹ at 900 K, and the second set's often at heavier doping and lower temperature too. Those values hang on the gap, and on giving electrons and holes the same relaxation time.", "The undoped values hang on the gap, and the coefficient above all on the assumption that electrons and holes have the same relaxation time. At 300 and 600 K the two sets disagree even in its sign, so the bands alone don't settle it.", "A null Seebeck coefficient at one doping is where the Fermi level would lie over 0.5 eV beyond the gap, which wasn't calculated.", "The values without an axis are for grains of all orientations side by side. It can conduct under 5% as well along c as it does at best, so the coefficient there is of little use, and a few carriers of the other sign can set it.", "The remaining notes are on the crystal's structure and ground state.", "The ground state's bands, in r²SCAN+rVV10, touch or overlap only slightly, and that functional can close a real gap."]}, "run_times": {"this_property": ["r²SCAN single point, 2 runs (4 atoms): 6 s (108 k-points) and 28 s (2,048 k-points) on 4 vCPUs (AMD EPYC).", "r²SCAN single point with band energies, 2 runs (4 atoms, 392 k-points): 9 s (bands at 3 k-points) and 20 s (bands at 213 k-points) on 4 vCPUs (AMD EPYC).", "r²SCAN single point with band energies (4 atoms, 392 k-points, bands at 663 k-points): 11 s on 16 vCPUs (AMD EPYC).", "r²SCAN+SOC single point with band energies, 7 runs (4 atoms, 500 k-points): from 9 s (bands at 10 k-points) to 12 s (bands at 42 k-points) on 16 vCPUs (AMD EPYC), summing to 73 s.", "Gaussian-process model of a hybrid's correction to the bands, 4 runs: 2 s each on 4 vCPUs (AMD EPYC), summing to 8 s.", "HSE06+SOC single point with band energies, 3 runs (4 atoms, 64 k-points, light settings): from 77 s (bands at 20 k-points) to 2.0 min (bands at 25 k-points) on 16 vCPUs (AMD EPYC), summing to 4.8 min.", "BoltzTraP2, band interpolation and Boltzmann transport (4 atoms, 6 bands, 149 irreducible k-points): 10 s on 4 vCPUs (AMD EPYC).", "BoltzTraP2, band interpolation and search for valleys (4 atoms, 6 bands, 149 irreducible k-points): 10 s on 4 vCPUs (AMD EPYC).", "Together these used 1.7 vCPU-hours."]}}